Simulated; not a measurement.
{"series": "Ta in place of Si at the dislocations of Si", "what_changes": "the dislocation", "about": "These values are gathered from the members' own records, and the series may have further members that aren't given here. A pair of members is compared in the methods that have both. The methods disagree on it if two put it in opposite orders, each by more than any stated margin, and it's otherwise too close to tell if one is within that margin. Signs are counted likewise. A percentage is null where the mean size is within the margin. Agreement between methods doesn't show that they're right.", "quantities": [{"quantity": "the binding energy at the best place found, with the Fermi level at mid-gap unless a note says otherwise, in eV (positive for attraction)", "methods_and_checks": ["Plane-wave PAW DFT, on periodic arrays of dislocations 1 to 4 nm apart. r²SCAN relaxed the structures, and the other methods are single points. This kind of calculation missed its small check against measurements. In Si, r²SCAN binds neutral O 44% and neutral B 90% more strongly than measured, and neutral Au 53% more weakly, though measurements average over sites. A weaker check of sites, mostly against images of nitride alloys, passed with 9 of 10: in eight cases in GaN, AlN and diamond (four from one experiment) r²SCAN puts the solute on the observed side of the core, as its size alone would, and in GaN it picks the dislocation that gathers more Al, but not the one that gathers more Mg. Binding energies in other hosts, and the charge levels, are unchecked."], "members": [{"member": "30° Shockley partial", "note": "Its charge is +1 at the core and 0 in the perfect crystal.", "r²SCAN": 1.22, "HSE06": 1.27, "dielectric-dependent r²SCAN hybrid": 1.19}, {"member": "90° Shockley partial (double period)", "r²SCAN": 1.36, "HSE06": 1.39, "dielectric-dependent r²SCAN hybrid": 1.36}, {"member": "90° Shockley partial (single period)", "note": "Its record lists doubts.", "r²SCAN": 1.72, "HSE06": 1.78, "dielectric-dependent r²SCAN hybrid": 1.67}, {"member": "Frank partial of interstitial type", "r²SCAN": 2.13, "HSE06": 2.15, "dielectric-dependent r²SCAN hybrid": 2.14}, {"member": "Frank partial of vacancy type", "r²SCAN": 2.15, "HSE06": 2.14, "dielectric-dependent r²SCAN hybrid": 2.13}, {"member": "perfect 60° dislocation (glide set)", "note": "Its charge is +1 at the core and 0 in the perfect crystal. In r²SCAN the clean cell would itself take up charge at that Fermi level, so the neutral line isn't the true reference there.", "r²SCAN": 1.77, "HSE06": 1.84, "dielectric-dependent r²SCAN hybrid": 1.75}, {"member": "perfect screw dislocation (glide set)", "r²SCAN": 1.58, "HSE06": 1.62, "dielectric-dependent r²SCAN hybrid": 1.55}], "agreement": {"margin": 0.03, "all methods": {"on_each_member's_sign": {"agree": 7, "disagree": 0}, "on_each_pair's_order": {"agree": 20, "disagree": 0, "too_close_to_tell": 1}}, "HSE06 against r²SCAN": {"on_each_member's_sign": {"agree": 7, "disagree": 0}, "on_each_pair's_order": {"agree": 20, "disagree": 0, "too_close_to_tell": 1}, "mean_difference": 0.0371, "mean_absolute_difference_as_percent_of_the_mean_size": 2.3, "mean_absolute_difference_in_changes_between_members_as_percent_of_their_mean_size": 7.5}, "dielectric-dependent r²SCAN hybrid against r²SCAN": {"on_each_member's_sign": {"agree": 7, "disagree": 0}, "on_each_pair's_order": {"agree": 20, "disagree": 0, "too_close_to_tell": 1}, "mean_difference": -0.02, "mean_absolute_difference_as_percent_of_the_mean_size": 1.3, "mean_absolute_difference_in_changes_between_members_as_percent_of_their_mean_size": 5.5}}}]}